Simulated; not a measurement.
{"title": "On InF₃(01-12), one In atom takes 2 HCOO in exchange for the surface's halide", "sort": "ligand exchange", "process": "A model of a step in thermal atomic layer etching. Materials and reagents are varied systematically, so this pair needn't be a known or workable etch.", "surface": "InF₃(01-12). The reacting atom is one of the top In atoms, chosen for its low coordination. It starts with 6 F as neighbours, of which no F is terminal.", "notation": "Each energy is that of its equation's right side less the left, so it's negative where energy is released. What isn't in square brackets is a gas.", "series": [{"series": "On fluorides and fluorinated surfaces, a metal atom takes 2 HCOO in exchange for the surface's halide", "what_changes": "the surface", "here": "InF₃(01-12)"}, {"series": "On InF₃(01-12), one In atom takes 2 of an anionic ligand in exchange for the surface's halide", "what_changes": "the ligand", "here": "HCOO"}, {"series": "On InF₃(01-12), one In atom takes one HCOO after another", "what_changes": "their number", "here": 2}], "method": {"slab": "The slab was cut from the crystal, at r²SCAN+rVV10's lattice, as a stoichiometric and nonpolar one whose ending the learned potential PET-MAD chose. Both its sides were relaxed in r²SCAN+rVV10 before its lowest atoms were held. As it relaxed, the face rebuilt itself, so that its top octahedra share edges in pairs, and none has a terminal F. For this record DFT relaxed all but the 24 held atoms of the slab's 96 (In₂₄F₇₂), in a periodic cell of 11.46 by 11.74 Å at 61° (1.17 nm²) that is 30 Å high.", "dft": "Plane-wave PAW DFT in our DFT code, with a cutoff of 570 eV (around which the plane waves fade out), the Γ point alone, Gaussian smearing of 0.02 eV and a dipole correction. Each gas is one molecule in a box, at the same cutoff. Structures were converged on r²SCAN+rVV10's own forces, to 0.03 eV/Å unless a doubt says otherwise, by our optimiser, in which a learned potential only chooses the next point. Each energy is then a single point with a search for lower electronic states, magnetic ones included. The values in HSE06-D3(BJ), rev-vdW-DF2, RPBE and ωB97M-V are such single points on r²SCAN+rVV10's structures, and not those methods' own minima or saddles. RPBE has no dispersion term, so can put a state that dispersion binds, as it does a large adsorbed molecule, far too high.", "search": "Each changed surface was searched with the potential PET-MAD-S 1.6, learned from r²SCAN without spin, with D3(BJ) added, in 144 to 480 relaxations from random starts, short hot dynamics, ligands placed anew and hops of anions. Only forms in which every ligand is whole and bonded to the reacting atom, and no other metal atom has moved by over 1.6 Å, were counted. Those counts include a deeper search, from new starts and with more moves of anions, for the surface with 2 HCOO on its In atom and 2 F fewer and the surface without its In atom and 3 F. The vacancy was also searched without the limit on moves, which found nothing over 0.1 eV below the given form. More starts were then made from these states' forms and their relatives' (with other ligands, or more or fewer, on this slab or a like one), and most were first relaxed and ranked with a second learned potential. Such a start led DFT to the given form of [the surface without its In atom and 3 F]. This record's counts and times leave out that ranking, and the starts that weren't kept. Molecules' shapes and spins were searched with the learned potential OrbMol-v2. DFT relaxed the lowest one or few of each, and its own lowest is given. A lower form may exist.", "crystal": "The bulk crystal is InF₃ in the space group R-3c, relaxed in r²SCAN+rVV10, with a 5×5×5 mesh of k-points."}, "known_errors": ["This sort missed our check against the temperatures at which chlorosilanes and TiCl₄ begin to etch fluoride powders, which tests only an order. Over 17 cases, the energy of an atom's whole removal from one flat face in r²SCAN+rVV10 put 28 of 38 like pairs (74%) in the measured order, where the mark was 75% and chance gives 50%. Those cases rest on seven slabs, and no other ligand or sort of surface was tested.", "A search with twice the effort and another seed led DFT to a form of one of the changed surfaces over 0.1 eV lower in 11 of 46 repeated cases (by up to 1.33 eV). Those repeats were made without any deeper search. On halides, slabs with 1.5 to 2.1 times the atoms changed 12 cases' energies by 0.076 eV on average (2.1% of their mean size), and by at most 0.22. VASP, on the same structures and where it found the same total moments, changed 26 cases' energies by 0.035 eV on average (1.3% of their mean size), and by at most 0.18. A finer k-mesh changed 24 cases' energies by 0.007 eV on average (0.2% of their mean size), and by at most 0.08.", "With two or more ligands on the atom, one search alone can miss a far lower form. ", "Molecules and crystals passed our check of the changes between like cases, against measured or tabulated enthalpies, which include the vibrations that these energies lack. r²SCAN+rVV10's mean errors, with their shares of the enthalpies' mean size, were 0.17 eV (5%) for 19 sublimations of halides, 0.10 eV (9%) for 13 gaseous dimers and adducts, 0.31 eV (33%) for 9 gas reactions that each exchange two to four F for Cl (half of it from InF₃ alone) and 0.33 eV (35%) for 4 reactions that form gaseous acetylacetonates. In the first two groups its values mostly lie above the enthalpies. On r²SCAN+rVV10's structures the four shares were 4, 8, 50 and 52% in HSE06-D3(BJ); 11, 10, 39 and 46% in rev-vdW-DF2; 43, 42, 41 and 53% in RPBE; 4, 5, 35 and 24% in ωB97M-V.", "Energies are electronic ones, extrapolated to no smearing, with no zero-point, thermal or entropy terms and no spin–orbit coupling. They hold for this slab and coverage, and the slab's size wasn't varied for this case.", "These are differences between minima. No barrier was calculated, nor any decomposition of the ligands, and each gas is the one written molecule, though some would condense or form larger ones."], "values": [{"quantity": "energy to take up the last ligand from its acid", "definition": "[the surface with 1 HCOO on its In atom and 1 F fewer] + HCOOH → [the surface with 2 HCOO on its In atom and 2 F fewer] + HF", "eV": {"r²SCAN+rVV10": -0.17, "HSE06-D3(BJ)": -0.08, "rev-vdW-DF2": -0.1, "RPBE": 0.41, "ωB97M-V": -0.16}, "agreement": "The 4 methods with dispersion agree on the sign, and span 0.09 eV, or 53% of r²SCAN+rVV10's value. RPBE, without dispersion, has the opposite sign to r²SCAN+rVV10."}, {"quantity": "energy for the atom to leave with its ligands", "definition": "[the surface with 2 HCOO on its In atom and 2 F fewer] → [the surface without its In atom and 3 F] + InF(HCOO)₂", "eV": {"r²SCAN+rVV10": 4.55, "HSE06-D3(BJ)": 4.12, "rev-vdW-DF2": 3.58, "RPBE": 1.69, "ωB97M-V": 4.42}, "agreement": "The 4 methods with dispersion agree on the sign, and span 0.97 eV, or 21% of r²SCAN+rVV10's value. RPBE, without dispersion, has the same sign as r²SCAN+rVV10."}, {"quantity": "energy for the atom to leave as its plain halide", "definition": "[the starting surface] → [the surface without its In atom and 3 F] + InF₃", "eV": {"r²SCAN+rVV10": 4.86, "HSE06-D3(BJ)": 4.41, "rev-vdW-DF2": 3.85, "RPBE": 2.49, "ωB97M-V": 4.68}, "agreement": "The 4 methods with dispersion agree on the sign, and span 1.01 eV, or 21% of r²SCAN+rVV10's value. RPBE, without dispersion, has the same sign as r²SCAN+rVV10."}, {"quantity": "energy of the whole removal from this site", "definition": "[the starting surface] + 2 HCOOH → [the surface without its In atom and 3 F] + InF(HCOO)₂ + 2 HF", "eV": {"r²SCAN+rVV10": 3.73, "HSE06-D3(BJ)": 3.37, "rev-vdW-DF2": 2.88, "RPBE": 1.8, "ωB97M-V": 3.61}, "agreement": "The 4 methods with dispersion agree on the sign, and span 0.85 eV, or 23% of r²SCAN+rVV10's value. RPBE, without dispersion, has the same sign as r²SCAN+rVV10."}, {"quantity": "energy of the whole removal from the bulk crystal", "definition": "[one In atom's share of the bulk crystal] + 2 HCOOH → InF(HCOO)₂ + 2 HF", "eV": {"r²SCAN+rVV10": 2.54, "HSE06-D3(BJ)": 2.29, "rev-vdW-DF2": 1.97, "RPBE": 1.25, "ωB97M-V": 2.44}, "agreement": "The 4 methods with dispersion agree on the sign, and span 0.57 eV, or 22% of r²SCAN+rVV10's value. RPBE, without dispersion, has the same sign as r²SCAN+rVV10."}], "notes": ["In the search for the surface with 2 HCOO on its In atom and 2 F fewer, the learned potential met a form 0.57 eV below its own lowest, in which a ligand was no longer bonded to the reacting atom, and which DFT didn't calculate. That form was passed over, so the state may be metastable."], "states": {"about": "All of these are r²SCAN+rVV10's, unless a key names another method. An atom's number is its place in the cell, and a bonded neighbour is any atom within about 1.3 times the sum of the covalent radii. A slab's gap and edges are those of the whole thin slab at its k-points, surface states and underside included, so they aren't the material's own. Where a molecule has no bound empty level, its LUMO is a state of its box. The dipole is the whole cell's, and is positive where its positive end is on top. Numbers differ from state to state. Positions are those of the reacting atom, its ligands and their bonded neighbours, or of the atoms around a vacancy, with the vacuum along +z.", "each": [{"state": "the starting surface", "formula": "In₂₄F₇₂", "bonded_neighbours_Å": {"In22": "F41 2.08, F42 2.08, F74 2.09, F86 2.09, F88 2.10, F91 2.13"}, "bonds_that_tie_it_to_the_surface_Å": {"In22": [2.08, 2.08, 2.09, 2.09, 2.1, 2.13]}, "bader_charges_e": {"In22": 2.23}, "gap_eV": {"r²SCAN+rVV10": 4.75, "HSE06-D3(BJ)": 6.19}, "band_edges_from_the_vacuum_eV": {"r²SCAN+rVV10": {"highest_filled": -9.62, "lowest_empty": -4.87}, "HSE06-D3(BJ)": {"highest_filled": -10.73, "lowest_empty": -4.55}}, "dipole_e_Å": -0.01, "positions_Å": "In22 2.01 -0.08 14.93; F41 0.46 1.10 15.64; F42 1.37 0.62 13.08; F74 3.32 1.38 15.64; F86 3.42 -1.03 13.72; F88 0.45 -1.48 14.90; F91 3.22 -1.28 16.20"}, {"state": "the surface with 1 HCOO on its In atom and 1 F fewer", "formula": "In₂₄CHO₂F₇₁", "other_starts_relaxed_by_dft_lie_higher_by_eV": [0.49, 0.5], "bonded_neighbours_Å": {"In22": "F41 2.06, F86 2.07, F42 2.07, F88 2.10, F74 2.12, O96 2.12"}, "bonds_that_tie_it_to_the_surface_Å": {"In22": [2.06, 2.07, 2.07, 2.1, 2.12]}, "ligands'_bonds_to_metal_atoms_Å": ["HCOO: O96–In22 2.12, O98–In24 2.12"], "rise_from_its_starting_place_Å": 0.05, "bader_charges_e": {"In22": 2.22, "O96": -1.25, "O98": -1.24, "sum over the ligands": -0.65}, "gap_eV": {"r²SCAN+rVV10": 3.84, "HSE06-D3(BJ)": 5.02}, "dipole_e_Å": 0.17}, {"state": "the surface with 2 HCOO on its In atom and 2 F fewer", "formula": "In₂₄C₂H₂O₄F₇₀", "other_starts_relaxed_by_dft_lie_higher_by_eV": [0.22, 0.52, 0.53], "bonded_neighbours_Å": {"In22": "F87 2.06, F42 2.06, F74 2.07, F41 2.09, O95 2.15, O99 2.16"}, "bonds_that_tie_it_to_the_surface_Å": {"In22": [2.06, 2.06, 2.07, 2.09]}, "ligands'_bonds_to_metal_atoms_Å": ["HCOO: O95–In22 2.15, O97–In24 2.13", "HCOO: O99–In20 2.37, O99–In22 2.16, O101–In20 2.25"], "rise_from_its_starting_place_Å": 0.02, "bader_charges_e": {"In22": 2.2, "O95": -1.25, "O97": -1.24, "O99": -1.25, "O101": -1.19, "sum over the ligands": -1.31}, "gap_eV": {"r²SCAN+rVV10": 3.99, "HSE06-D3(BJ)": 5.17}, "band_edges_from_the_vacuum_eV": {"r²SCAN+rVV10": {"highest_filled": -8.33, "lowest_empty": -4.34}, "HSE06-D3(BJ)": {"highest_filled": -9.18, "lowest_empty": -4.01}}, "dipole_e_Å": 0.29, "positions_Å": "In20 4.98 2.66 15.04; In22 1.75 -0.19 14.95; In24 4.55 -2.59 14.92; F41 0.13 0.95 15.62; F42 1.37 0.61 13.09; F74 3.45 -1.02 14.12; F87 0.34 -1.64 14.61; O95 2.18 -1.00 16.89; C96 3.23 -1.42 17.43; O97 4.30 -1.80 16.88; H98 3.23 -1.46 18.53; O99 3.05 1.41 15.60; C100 3.07 1.95 16.77; O101 3.99 2.72 17.06; H102 2.26 1.72 17.48"}, {"state": "HCOOH", "formula": "CH₂O₂", "bonded_neighbours_Å": {"H1": "O2 0.97"}, "bader_charges_e": {"H1": 0.59, "O4": -1.21}}, {"state": "HF", "formula": "HF", "bonded_neighbours_Å": {"H1": "F2 0.92"}, "bader_charges_e": {"H1": 0.72, "F2": -0.72}}, {"state": "the surface without its In atom and 3 F", "formula": "In₂₃F₆₉", "other_starts_relaxed_by_dft_lie_higher_by_eV": [0.22, 0.49, 0.71, 0.75], "bonded_neighbours_Å": {"F41": "In21 2.05, In8 2.10", "In21": "F40 1.93, F34 2.05, F41 2.05, F81 2.09, F69 2.09", "F40": "In21 1.93", "F84": "In9 2.07, In23 2.17", "F72": "In20 2.10, In17 2.14", "In23": "F59 2.07, F75 2.09, F68 2.10, F87 2.10, F74 2.15, F84 2.17", "F87": "In23 2.10, In9 2.14", "In9": "F84 2.07, F77 2.09, F82 2.10, F88 2.10, F43 2.10, F87 2.14"}, "gap_eV": {"r²SCAN+rVV10": 3.93, "HSE06-D3(BJ)": 5.39}, "dipole_e_Å": -0.36, "positions_Å": "In9 -5.19 -0.58 14.92; In21 -0.12 1.24 14.42; In23 -7.16 -3.26 14.96; F40 -0.06 1.31 16.34; F41 1.30 0.51 13.12; F72 3.00 3.24 15.85; F84 -6.94 -1.30 14.07; F87 -6.02 -2.05 16.24"}, {"state": "InF(HCOO)₂", "formula": "InC₂H₂O₄F", "bonded_neighbours_Å": {"In1": "F2 1.93, O9 2.20, O7 2.20, O5 2.20, O3 2.20, C8 2.52, C4 2.52"}, "bader_charges_e": {"In1": 1.97, "F2": -0.72, "O3": -1.21, "O5": -1.21, "O7": -1.21, "O9": -1.21}, "homo_lumo_gap_eV": {"r²SCAN+rVV10": 5.63, "HSE06-D3(BJ)": 6.85}, "positions_Å": "In1 8.50 9.31 7.97; F2 9.38 9.68 6.28; O3 8.17 7.17 8.34; C4 6.96 7.33 8.05; O5 6.49 8.46 7.73; H6 6.29 6.46 8.07; O7 9.72 9.84 9.72; C8 9.00 10.86 9.89; O9 8.03 11.12 9.13; H10 9.23 11.54 10.72"}, {"state": "InF₃", "formula": "InF₃", "bonded_neighbours_Å": {"In1": "F4 1.92, F3 1.92, F2 1.92"}, "bader_charges_e": {"In1": 2.05, "F4": -0.68}}]}, "run_times": ["r²SCAN+rVV10 relaxation in our DFT code, with the learned potential PET-MAD choosing the steps, 18 runs (92 to 102 atoms): 27 to 102 s each on 16 vCPUs (AMD EPYC, AMD EPYC 9755, Intel Xeon).", "r²SCAN+rVV10 single point in our DFT code, with a search for lower electronic states, 18 runs (92 to 102 atoms): 34 to 143 s each on 16 vCPUs (AMD EPYC, AMD EPYC 9755, Intel Xeon).", "search for low forms with the learned potential PET-MAD and D3(BJ), 7 runs (92 to 102 atoms): 712 to 2,732 s each on 16 vCPUs (AMD EPYC).", "search for low forms with the learned potential PET-MAD and D3(BJ) (96 atoms): 1,426 s on 32 vCPUs (AMD EPYC).", "rev-vdW-DF2 single point in our DFT code, with a search for lower electronic states, 5 runs (92 to 102 atoms): 29 to 117 s each on 16 vCPUs (AMD EPYC, AMD EPYC 9755, Intel Xeon).", "RPBE single point in our DFT code, with a search for lower electronic states, 5 runs (92 to 102 atoms): 19 to 90 s each on 16 vCPUs (AMD EPYC, AMD EPYC 9755, Intel Xeon).", "HSE06-D3(BJ) single point in our DFT code, with a search for lower electronic states, 2 runs (92 to 96 atoms): 15 s each on one H200.", "ωB97M-V single point in our DFT code, with a search for lower electronic states, 2 runs (92 to 96 atoms): 20 to 52 s each on one H200.", "HSE06-D3(BJ) single point in our DFT code, with a search for lower electronic states, 2 runs (99 to 102 atoms): 184 to 387 s each on 16 vCPUs (AMD EPYC, Intel Xeon).", "ωB97M-V single point in our DFT code, with a search for lower electronic states, 2 runs (99 to 102 atoms): 1,324 to 1,912 s each on 16 vCPUs (Intel Xeon).", "search for a molecule's low forms with the learned potential OrbMol-v2, 4 runs (2 to 10 atoms): 11 to 21 s each on 8 vCPUs (AMD EPYC).", "r²SCAN+rVV10 relaxation of a molecule in our DFT code, with the learned potential OrbMol-v2 choosing the steps, 4 runs (2 to 10 atoms): 12 to 28 s each on 16 vCPUs (AMD EPYC).", "r²SCAN+rVV10 single point of a molecule in our DFT code, with a search for lower electronic states, 4 runs (2 to 10 atoms): 32 to 103 s each on 8 vCPUs (AMD EPYC, AMD EPYC 9755).", "rev-vdW-DF2 single point of a molecule in our DFT code, with a search for lower electronic states, 4 runs (2 to 10 atoms): 18 to 97 s each on 8 vCPUs (AMD EPYC, Intel Xeon).", "RPBE single point of a molecule in our DFT code, with a search for lower electronic states, 4 runs (2 to 10 atoms): 9 to 67 s each on 8 vCPUs (AMD EPYC, Intel Xeon).", "HSE06-D3(BJ) single point of a molecule in our DFT code, with a search for lower electronic states, 3 runs (2 to 5 atoms): 19 to 28 s each on 8 vCPUs (AMD EPYC).", "ωB97M-V single point of a molecule in our DFT code, with a search for lower electronic states, 3 runs (2 to 5 atoms): 58 to 72 s each on 8 vCPUs (AMD EPYC).", "HSE06-D3(BJ) single point in our DFT code, with a search for lower electronic states (92 atoms): 12 s on one H100.", "ωB97M-V single point in our DFT code, with a search for lower electronic states (92 atoms): 25 s on one H100.", "HSE06-D3(BJ) single point of a molecule in our DFT code, with a search for lower electronic states (10 atoms): 52 s on 16 vCPUs (Intel Xeon).", "ωB97M-V single point of a molecule in our DFT code, with a search for lower electronic states (10 atoms): 136 s on 16 vCPUs (Intel Xeon).", "r²SCAN+rVV10 single point of the bulk crystal in our DFT code, with a search for lower electronic states (8 atoms): 4 s on 16 vCPUs (AMD EPYC).", "rev-vdW-DF2 single point of the bulk crystal in our DFT code, with a search for lower electronic states (8 atoms): 5 s on 16 vCPUs (AMD EPYC).", "RPBE single point of the bulk crystal in our DFT code, with a search for lower electronic states (8 atoms): 4 s on 16 vCPUs (AMD EPYC).", "HSE06-D3(BJ) single point of the bulk crystal in our DFT code, with a search for lower electronic states (8 atoms): 83 s on 16 vCPUs (AMD EPYC).", "ωB97M-V single point of the bulk crystal in our DFT code, with a search for lower electronic states (8 atoms): 22 s on one H200."]}